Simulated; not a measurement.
{"formula": "SrB2O(OH)6·2H2O", "space_group": "P-1", "property": "spin–orbit splittings at the band edges", "method": {"name": "r²SCAN with spin–orbit coupling", "program": "dft", "known_error": "In our tests on 11 semiconductors with no atom heavier than tellurium, r²SCAN's split-off energies were typically 5% under the measured ones (in Carrier and Wei, arXiv:cond-mat/0403409), while its gaps are usually too narrow, and its spin splittings have had only one test against measurement (Sakano et al., arXiv:1205.3005)."}, "notes": ["The bands, and so the gap, were made self-consistent with spin–orbit coupling, with no atom moved.", "The crystal has an inversion, which with time reversal keeps every level twofold, so no band's spins are split.", "Coordinates of k are in the reciprocal axes of the conventional cell.", "The remaining notes are on the crystal's structure and ground state.", "The gap in r²SCAN+rVV10 is typically 20 to 30% too narrow, by our tests."], "values": {"r²SCAN_gap_without_the_coupling_eV": 5.83, "r²SCAN_gap_with_the_coupling_eV": 5.83, "valence_top_at": "near k = (−0.12, 0.38, 0.42)", "conduction_bottom_at": "Γ", "valence_spin_splitting_meV": 0, "valence_spin_splitting_coefficient_α_eV_Å": 0, "conduction_spin_splitting_meV": 0, "conduction_spin_splitting_coefficient_α_eV_Å": 0}, "structure": {"cell": {"a": 6.679, "b": 7.768, "c": 8.18, "alpha": 68.79, "beta": 68.06, "gamma": 73.55}, "sites": [["Sr", "2i", 0.0989, -0.0028, 0.2287], ["H", "2i", 0.0827, 0.6648, 0.6103], ["H", "2i", 0.1525, 0.2622, 0.4104], ["H", "2i", 0.1711, 0.4158, 0.0353], ["H", "2i", 0.1978, 0.6951, 0.0455], ["H", "2i", 0.2643, 0.5015, 0.2739], ["H", "2i", 0.3076, 0.4357, 0.4713], ["H", "2i", 0.3773, 0.4757, 0.6899], ["H", "2i", 0.4036, 0.9214, 0.4467], ["H", "2i", 0.4128, 0.7677, 0.7009], ["H", "2i", 0.4781, 0.1951, 0.0185], ["B", "2i", 0.1326, 0.3201, 0.8433], ["B", "2i", 0.3598, 0.994, 0.7912], ["O", "2i", 0.0162, 0.2199, 0.4369], ["O", "2i", 0.1054, 0.5999, 0.1243], ["O", "2i", 0.1646, 0.1371, 0.8216], ["O", "2i", 0.2067, 0.2995, 0.9998], ["O", "2i", 0.2436, 0.4616, 0.6784], ["O", "2i", 0.3109, 0.8862, 0.6954], ["O", "2i", 0.3638, 0.4197, 0.3457], ["O", "2i", 0.3748, 0.8685, 0.9746], ["O", "2i", 0.4356, 0.9349, 0.3164]], "relaxed_in": "r²SCAN+rVV10", "starting_structure": "a guess, made by putting other elements into another crystal's structure, and relaxing or resizing it with learned potentials"}, "ground_state": {"method": "r²SCAN+rVV10", "program": "dft", "energy_above_hull_meV_per_atom": 0, "magnetic_order": "none"}, "notes_on_the_results": {"notes": ["Without the coupling, neither edge is a threefold level that lies clear of the other bands, so no split-off energy is given."]}, "run_times": {"this_property": ["r²SCAN single point, 2 runs (44 atoms): 4 s (36 k-points) and 17 s (100 k-points) on 16 vCPUs.", "r²SCAN single point with band energies, 2 runs (44 atoms, 36 k-points): 9 s (bands at 30 k-points) and 21 s (bands at 125 k-points) on 16 vCPUs (Intel Xeon).", "r²SCAN+SOC single point with band energies (44 atoms, 36 k-points, with a search for the band edges over many further k-points): 44 s on 16 vCPUs (Intel Xeon).", "Together these used 25 vCPU-minutes."]}}